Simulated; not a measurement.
{"formula": "MgSnGeO5", "space_group": "C2/c", "property": "relaxed structure and formation energy", "method": {"name": "r²SCAN", "program": "dft", "known_error": "On oxides and halides in our tests, it missed measured formation enthalpies by 0.07 eV per atom and volumes by 1% on average. Its competing phases and elements may have used any of our builds. Put on one zero, their energies agreed within 0.13 meV per atom in nine of ten, but about one magnetic run in fifty ended in another state."}, "notes": ["A learned potential took the relaxation's first steps, and DFT finished it. No distortion of lower symmetry was looked for, except any that an order of spins or orbitals brings, so the crystal may be unstable against one.", "The values with spin–orbit coupling rest on a further run, with no atom moved. All the others leave it out.", "The hull is built from a list of measured and predicted phases of these elements, in the same method. Most of those were relaxed by a learned potential and then loosely by DFT, which in a few left the potential's cell as it was.", "A label such as O1 counts that element's sites, in the structure's order.", "The formation energy is relative to hcp Mg, grey Sn, diamond Ge and O₂ molecules.", "Our list of phases has no other structure of this formula, so none was compared.", "The gap in r²SCAN is typically 20 to 30% too narrow, by our tests."], "structure": {"cell": {"a": 6.518, "b": 8.742, "c": 7.263, "beta": 113.24}, "sites": [["Mg", "4e", 0, 0.3329, 0.25], ["Sn", "4a", 0, 0, 0], ["Ge", "4e", 0, 0.6787, 0.25], ["O", "4e", 0, 0.1021, 0.25], ["O", "8f", 0.1407, 0.2026, 0.644], ["O", "8f", 0.1679, 0.4517, 0.9278]], "relaxed_in": "r²SCAN", "before_relaxation": {"source": "a calculated one from the Alexandria database", "space_group": "C2/c", "cell": {"a": 6.649, "b": 8.82, "c": 7.37, "beta": 113.61}, "sites": [["Mg", "4e", 0, 0.333, 0.25], ["Sn", "4a", 0, 0, 0], ["Ge", "4e", 0, 0.6772, 0.25], ["O", "4e", 0, 0.1029, 0.25], ["O", "8f", 0.1381, 0.2048, 0.6424], ["O", "8f", 0.1675, 0.4557, 0.9251]]}}, "values": {"formation_energy_eV_per_atom": -2.065, "energy_above_hull_meV_per_atom": 105, "cohesive_energy_eV_per_atom": 4.95, "band_gap_eV": 2.88, "gap_is_direct": true, "least_direct_gap_eV": 2.88, "density_g_per_cm3": 5.16, "volume_Å3_per_atom": 11.88, "magnetic_order": "none", "formation_energy_with_spin_orbit_eV_per_atom": -2.062, "band_gap_with_spin_orbit_eV": 2.88, "least_direct_gap_with_spin_orbit_eV": 2.88, "dimensions_of_bonding": 3, "is_polar": false, "nearest_neighbours_Å": {"Ge–O": 1.75, "Mg–O": 2.02, "Sn–O": 2.02}, "neighbours": {"Mg": "7 O (5 at 2.02 to 2.30 and 2 at 2.87 Å) [2 more O at 3.13 Å]", "Sn": "6 O (2 at 2.02, 2 at 2.06 and 2 at 2.08 Å) [SnO₆ octahedron, angles 81 to 99°]", "Ge": "4 O at 1.75 Å [GeO₄ tetrahedron, angles 98 to 115°]", "O1": "1 Mg at 2.02 Å and 2 Sn at 2.02 Å", "O2": "1 Ge at 1.75 Å, 1 Sn at 2.08 Å and 2 Mg at 2.18 and 2.87 Å", "O3": "1 Ge at 1.75 Å, 1 Sn at 2.06 Å and 1 Mg at 2.30 Å"}, "shortest_distances_of_other_pairs_Å": {"Mg–Ge": 3.02, "Sn–Ge": 3.34, "Mg–Sn": 3.37, "Sn–Sn": 3.63}, "lowest_mixture_of_other_formulas": [{"formula": "MgGeO3", "space_group": "C2/c", "share_of_atoms": 0.625, "formation_energy_eV_per_atom": -2.351, "structure_is_from": "the Materials Project"}, {"formula": "SnO2", "space_group": "P4_2/mnm", "share_of_atoms": 0.375, "formation_energy_eV_per_atom": -1.869, "structure_is_from": "the Materials Project"}], "energy_above_that_mixture_meV_per_atom": 105}, "notes_on_the_results": {"notes": ["Through its 7 O, Mg shares edges with 2 Mg, 4 Sn and 1 Ge, and corners with 4 Ge. Through its 6 O, Sn shares edges with 4 Mg, and corners with 2 Sn (Sn–O–Sn 128°) and 4 Ge. Through its 4 O, Ge shares an edge with 1 Mg, and corners with 4 Mg and 4 Sn.", "No moments survive from a start with parallel spins.", "The band gap is direct, at Γ."]}, "run_times": {"relaxation_and_ground_state": ["The learned potential PET-MAD, first guess at the structure, which DFT may not use (16 atoms): 12 s on 4 vCPUs (AMD EPYC).", "r²SCAN single point, 2 runs (16 atoms): 7 s (36 k-points) and 10 s (48 k-points, spin-polarised) on 4 vCPUs (AMD EPYC).", "r²SCAN single point (16 atoms, 245 k-points): 9 s on 16 vCPUs (AMD EPYC).", "r²SCAN relaxation (16 atoms, 48 k-points, 5 steps): 6 s on 16 vCPUs (AMD EPYC).", "r²SCAN single point with band energies (16 atoms, 48 k-points, bands at 108 k-points): 7 s on 16 vCPUs (AMD EPYC).", "r²SCAN single point with band energies (16 atoms, 48 k-points, bands at 5 k-points): 8 s on 4 vCPUs (AMD EPYC).", "r²SCAN+SOC single point with band energies (16 atoms, 36 k-points, bands at 9 k-points): 9 s on 16 vCPUs (AMD EPYC).", "Together these used 11 vCPU-minutes."]}}